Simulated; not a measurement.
{"material": "amorphous Ga₁O₁.₂₉N₀.₁₄ on GaN", "family": "amorphous insulators on GaN and silicon carbide", "design": {"channel": "GaN", "host": "Ga", "guest": null, "share": 0.1, "nitrogen": 0.1}, "what": "one cell of amorphous Ga₁O₁.₂₉N₀.₁₄", "formula": "Ga51N7O66", "method": "Quenched from the melt with the learned potential PET-MAD, which also gave the vibrations, and relaxed with its cell in r²SCAN (our DFT code). The gap with vibrations is from one snapshot, so its difference from the gap at rest is noisy. A gap is at Γ. It passes over one filled level for every 20 anions, and up to as many empty ones that are spread over fewer than ten atoms. The optical permittivity is from r²SCAN in VASP.", "check_against_measurements": {"summary": "Barriers for holes were compared with 18 photoemission values from three groups, mostly of simple oxides on GaN. A change of insulator within one group's values was 0.63 eV off, against 1.03 eV for predicting no change, but among the metal oxides alone it was hardly better than predicting no change. Barriers for electrons failed the same check (1.6 eV off, no better than no change), and oxynitrides, the interface's own dipole and the other properties are unchecked.", "properties": {"barrier for holes": {"bar": "missed, with an error in a change of 0.63 eV, where 0.5 was allowed and predicting no change gives 1.03", "least_change_taken_as_resolved": "0.65 eV"}}, "failed": {"barrier for electrons": "an error in a change of 1.63 eV, against a bar of 0.50 and 1.60 for predicting no change"}}, "known_limit": "Against 12 measured cases on GaN and SiC, ten of this method's conduction edges were within about 0.8 eV, as often high as low. MgO's was about 3 eV too low, and that of an oxide of Al and Ti 1.5 eV too high. So a change in the barrier for electrons between insulators was no better than predicting none.", "caveats": ["By our own rule, a cell is partly crystallised if its cations' strongest Bragg peak is over half a perfect crystal's. Glassy ones have 0.15 to 0.4 of it, and some lie between.", "The hybrid's gaps of these glasses can miss those of real films by about 2 eV either way. Silica's is 9.9 eV against a measured 8.9 (Afanas'ev and Stesmans, 2000), and MgO's barriers on GaN are 2.3 eV for holes and 0.1 for electrons, against a measured 1.2 and 2.8 (Supardan and colleagues, 2019)."], "quench_ps": 14.7, "partly_crystallised": false, "density_g_cm3": 5.115, "optical_permittivity_zz": 3.575, "gap_ev": {"r2scan": 2.502, "hse06": 3.61, "dielectric_dependent_pbe0": 4.626, "dielectric_dependent_pbe0_with_vibrations": 4.26}, "cations": {"Ga": {"anions_around": 4.451, "median_bond_angstrom": 1.898}}, "largest_force_left_ev_angstrom": 0.072, "structure_from_learned_potential": {"lattice_angstrom": [[11.54, 0.0, 0.0], [0.0, 11.54, 0.0], [0.0, 0.0, 11.54]], "sites_fractional": [["Ga", 0.684, 0.5108, 0.3541], ["O", 0.1015, 0.9222, 0.5978], ["N", 0.6743, 0.6713, 0.2884], ["O", 0.3844, 0.8854, 0.0684], ["O", 0.9778, 0.397, 0.339], ["O", 0.4798, 0.2517, 0.8192], ["O", 0.8848, 0.4549, 0.8766], ["Ga", 0.2382, 0.0004, 0.5849], ["O", 0.145, 0.3053, 0.9216], ["Ga", 0.6687, 0.6312, 0.1257], ["O", 0.799, 0.561, 0.4535], ["N", 0.3897, 0.6572, 0.2264], ["O", 0.4954, 0.2811, 0.1133], ["O", 0.4629, 0.6908, 0.687], ["Ga", 0.9191, 0.4681, 0.4869], ["O", 0.3524, 0.4813, 0.8032], ["Ga", 0.9719, 0.0525, 0.0657], ["Ga", 0.2867, 0.2146, 0.5121], ["Ga", 0.1629, 0.5537, 0.115], ["Ga", 0.8942, 0.0059, 0.3604], ["O", 0.2623, 0.0718, 0.4368], ["Ga", 0.4875, 0.3744, 0.4448], ["Ga", 0.7027, 0.2185, 0.4056], ["Ga", 0.6169, 0.204, 0.9044], ["Ga", 0.5495, 0.097, 0.5377], ["Ga", 0.8061, 0.8772, 0.5935], ["Ga", 0.4365, 0.5884, 0.5598], ["O", 0.2787, 0.1388, 0.6591], ["O", 0.7645, 0.892, 0.3687], ["Ga", 0.1204, 0.7348, 0.9535], ["Ga", 0.1427, 0.3672, 0.3204], ["Ga", 0.3335, 0.8252, 0.4309], ["O", 0.4707, 0.4351, 0.6012], ["O", 0.6938, 0.2244, 0.1931], ["Ga", 0.7146, 0.4685, 0.8785], ["Ga", 0.3603, 0.9614, 0.2016], ["Ga", 0.3979, 0.1222, 0.769], ["O", 0.6035, 0.9684, 0.1796], ["O", 0.0725, 0.0822, 0.8022], ["O", 0.4605, 0.7313, 0.476], ["Ga", 0.8492, 0.1983, 0.1997], ["O", 0.0416, 0.1662, 0.6157], ["Ga", 0.7714, 0.2503, 0.6856], ["N", 0.9443, 0.2261, 0.066], ["Ga", 0.5156, 0.3951, 0.7485], ["O", 0.3174, 0.0345, 0.8739], ["Ga", 0.3571, 0.2659, 0.1929], ["N", 0.7035, 0.328, 0.9708], ["O", 0.5217, 0.5381, 0.4158], ["O", 0.6379, 0.3594, 0.392], ["Ga", 0.4055, 0.4989, 0.1941], ["Ga", 0.5085, 0.8385, 0.6103], ["O", 0.9375, 0.6614, 0.281], ["Ga", 0.9202, 0.573, 0.9754], ["Ga", 0.6087, 0.9131, 0.0224], ["O", 0.2014, 0.8515, 0.8859], ["O", 0.0572, 0.5441, 0.5221], ["O", 0.1482, 0.5743, 0.9414], ["O", 0.4326, 0.8824, 0.3179], ["Ga", 0.8181, 0.7274, 0.3666], ["O", 0.8808, 0.037, 0.1937], ["O", 0.6877, 0.183, 0.5635], ["Ga", 0.4274, 0.7297, 0.0889], ["Ga", 0.1725, 0.6063, 0.4179], ["O", 0.4018, 0.1111, 0.211], ["O", 0.8884, 0.3289, 0.5562], ["O", 0.9945, 0.9304, 0.9727], ["O", 0.9012, 0.2437, 0.7923], ["Ga", 0.4391, 0.6159, 0.8287], ["Ga", 0.1145, 0.2446, 0.0652], ["O", 0.6839, 0.3749, 0.7358], ["O", 0.0346, 0.1082, 0.375], ["O", 0.2792, 0.5513, 0.5284], ["O", 0.3881, 0.3785, 0.3094], ["O", 0.8958, 0.9054, 0.7331], ["Ga", 0.6113, 0.9461, 0.3401], ["O", 0.5946, 0.1083, 0.3659], ["O", 0.768, 0.4556, 0.2155], ["Ga", 0.1699, 0.4407, 0.5834], ["O", 0.3753, 0.7094, 0.9361], ["Ga", 0.5617, 0.1281, 0.1576], ["O", 0.7605, 0.59, 0.0015], ["O", 0.6682, 0.8555, 0.6738], ["Ga", 0.1712, 0.0961, 0.3013], ["O", 0.9972, 0.8808, 0.3336], ["O", 0.5774, 0.0834, 0.9999], ["O", 0.2878, 0.4527, 0.0918], ["Ga", 0.6434, 0.3646, 0.1215], ["O", 0.5674, 0.5226, 0.8432], ["Ga", 0.0627, 0.2433, 0.7624], ["O", 0.7388, 0.9105, 0.9215], ["O", 0.2024, 0.9531, 0.2327], ["Ga", 0.8667, 0.3014, 0.9401], ["N", 0.1805, 0.7656, 0.4017], ["O", 0.3438, 0.8837, 0.5826], ["Ga", 0.6423, 0.9721, 0.7885], ["O", 0.5602, 0.5039, 0.1351], ["O", 0.1696, 0.5217, 0.2828], ["N", 0.1904, 0.2468, 0.215], ["O", 0.9622, 0.7161, 0.915], ["O", 0.0027, 0.5058, 0.0995], ["O", 0.1343, 0.0832, 0.0495], ["O", 0.1377, 0.388, 0.7272], ["O", 0.8819, 0.0069, 0.5334], ["Ga", 0.2134, 0.4436, 0.8687], ["Ga", 0.8827, 0.8585, 0.8855], ["O", 0.7026, 0.124, 0.7922], ["Ga", 0.9898, 0.0219, 0.6675], ["Ga", 0.0414, 0.8284, 0.4811], ["O", 0.4446, 0.227, 0.5059], ["Ga", 0.1169, 0.8123, 0.2497], ["O", 0.5067, 0.0363, 0.6875], ["N", 0.1652, 0.3163, 0.475], ["Ga", 0.1558, 0.006, 0.9096], ["O", 0.5849, 0.7539, 0.0632], ["O", 0.8491, 0.187, 0.3627], ["Ga", 0.3677, 0.8806, 0.906], ["Ga", 0.5143, 0.6837, 0.3282], ["Ga", 0.992, 0.2275, 0.4771], ["O", 0.1419, 0.7219, 0.118], ["O", 0.5634, 0.94, 0.4961], ["Ga", 0.918, 0.5105, 0.2363], ["O", 0.5237, 0.8941, 0.8726], ["O", 0.8964, 0.765, 0.5172]]}, "structure_after_r2scan": {"lattice_angstrom": [[11.383, -0.237, -0.077], [-0.237, 11.739, -0.049], [-0.077, -0.049, 11.449]], "sites_fractional": [["Ga", 0.688, 0.5115, 0.3543], ["O", 0.1015, 0.9252, 0.5971], ["N", 0.6798, 0.6686, 0.2867], ["O", 0.3802, 0.8801, 0.0681], ["O", 0.979, 0.399, 0.3366], ["O", 0.4784, 0.2544, 0.8218], ["O", 0.8875, 0.4572, 0.8759], ["Ga", 0.2455, 0.9962, 0.58], ["O", 0.1456, 0.3053, 0.9236], ["Ga", 0.668, 0.6318, 0.1212], ["O", 0.8114, 0.5547, 0.4481], ["N", 0.3932, 0.6506, 0.222], ["O", 0.497, 0.2784, 0.1202], ["O", 0.468, 0.6901, 0.6852], ["Ga", 0.9208, 0.4592, 0.4883], ["O", 0.3568, 0.4814, 0.8089], ["Ga", 0.9709, 0.0548, 0.0642], ["Ga", 0.282, 0.2135, 0.5145], ["Ga", 0.1622, 0.557, 0.1157], ["Ga", 0.8914, 0.0068, 0.3634], ["O", 0.263, 0.0723, 0.4349], ["Ga", 0.4879, 0.3756, 0.4468], ["Ga", 0.7008, 0.2219, 0.3997], ["Ga", 0.619, 0.207, 0.9027], ["Ga", 0.5459, 0.1, 0.5367], ["Ga", 0.8042, 0.8761, 0.5965], ["Ga", 0.4412, 0.5875, 0.5593], ["O", 0.2784, 0.134, 0.6588], ["O", 0.7566, 0.8956, 0.3637], ["Ga", 0.1235, 0.7325, 0.9508], ["Ga", 0.1458, 0.3667, 0.3207], ["Ga", 0.3313, 0.8187, 0.426], ["O", 0.4655, 0.4347, 0.6019], ["O", 0.6977, 0.226, 0.1963], ["Ga", 0.7176, 0.4674, 0.8781], ["Ga", 0.3469, 0.9565, 0.1989], ["Ga", 0.397, 0.1228, 0.7723], ["O", 0.6028, 0.9711, 0.1764], ["O", 0.07, 0.0832, 0.8085], ["O", 0.46, 0.7304, 0.4709], ["Ga", 0.8537, 0.1974, 0.2018], ["O", 0.0412, 0.1673, 0.6208], ["Ga", 0.7738, 0.2543, 0.6836], ["N", 0.9459, 0.2248, 0.0658], ["Ga", 0.5133, 0.3965, 0.7503], ["O", 0.3188, 0.0335, 0.8779], ["Ga", 0.3604, 0.2565, 0.2026], ["N", 0.7067, 0.3308, 0.9732], ["O", 0.5289, 0.5394, 0.4204], ["O", 0.6376, 0.3606, 0.3909], ["Ga", 0.4049, 0.495, 0.1851], ["Ga", 0.5071, 0.8379, 0.6066], ["O", 0.9453, 0.6708, 0.2751], ["Ga", 0.924, 0.5753, 0.9748], ["Ga", 0.6124, 0.9149, 0.022], ["O", 0.1987, 0.8517, 0.8822], ["O", 0.0597, 0.5386, 0.5271], ["O", 0.1422, 0.5753, 0.9371], ["O", 0.4266, 0.8829, 0.3137], ["Ga", 0.8218, 0.742, 0.3567], ["O", 0.8816, 0.0396, 0.1951], ["O", 0.6865, 0.1866, 0.5595], ["Ga", 0.4274, 0.7306, 0.0875], ["Ga", 0.1701, 0.6042, 0.421], ["O", 0.3967, 0.1042, 0.2039], ["O", 0.8903, 0.3249, 0.5606], ["O", 0.996, 0.9302, 0.9778], ["O", 0.903, 0.2487, 0.7951], ["Ga", 0.4461, 0.6175, 0.8286], ["Ga", 0.1185, 0.2439, 0.067], ["O", 0.6824, 0.3724, 0.7356], ["O", 0.0349, 0.104, 0.3812], ["O", 0.2818, 0.5522, 0.5279], ["O", 0.3877, 0.3809, 0.3077], ["O", 0.8997, 0.9006, 0.7338], ["Ga", 0.6027, 0.9493, 0.3384], ["O", 0.5887, 0.1093, 0.3612], ["O", 0.7679, 0.4587, 0.2153], ["Ga", 0.1741, 0.4399, 0.5869], ["O", 0.3751, 0.7094, 0.9314], ["Ga", 0.5616, 0.1269, 0.1563], ["O", 0.7633, 0.5916, 0.0009], ["O", 0.6638, 0.8605, 0.675], ["Ga", 0.1667, 0.0902, 0.2986], ["O", 0.9859, 0.8779, 0.3384], ["O", 0.5803, 0.0868, 0.9977], ["O", 0.2803, 0.457, 0.0807], ["Ga", 0.6471, 0.365, 0.124], ["O", 0.5746, 0.5269, 0.8381], ["Ga", 0.0652, 0.2434, 0.7688], ["O", 0.743, 0.9176, 0.9218], ["O", 0.1883, 0.946, 0.2328], ["Ga", 0.8709, 0.3061, 0.9425], ["N", 0.1726, 0.761, 0.4016], ["O", 0.3419, 0.8769, 0.5804], ["Ga", 0.641, 0.9783, 0.7884], ["O", 0.5604, 0.5009, 0.1276], ["O", 0.1727, 0.5205, 0.2834], ["N", 0.1911, 0.244, 0.2199], ["O", 0.9615, 0.7182, 0.9147], ["O", 0.0004, 0.5078, 0.1017], ["O", 0.1373, 0.0863, 0.0515], ["O", 0.143, 0.3872, 0.7304], ["O", 0.8785, 0.006, 0.5369], ["Ga", 0.2162, 0.4456, 0.8777], ["Ga", 0.8833, 0.8565, 0.8867], ["O", 0.7037, 0.128, 0.7911], ["Ga", 0.9926, 0.0226, 0.6692], ["Ga", 0.0393, 0.8261, 0.4846], ["O", 0.4427, 0.2283, 0.5034], ["Ga", 0.0962, 0.7994, 0.2504], ["O", 0.5031, 0.0408, 0.688], ["N", 0.1639, 0.3155, 0.477], ["Ga", 0.1547, 0.004, 0.9125], ["O", 0.5883, 0.756, 0.0629], ["O", 0.851, 0.1882, 0.3665], ["Ga", 0.3657, 0.8807, 0.9047], ["Ga", 0.5185, 0.6768, 0.3273], ["Ga", 0.9942, 0.2252, 0.481], ["O", 0.1439, 0.7205, 0.1168], ["O", 0.5588, 0.9453, 0.496], ["Ga", 0.9204, 0.5155, 0.2409], ["O", 0.5235, 0.8965, 0.8731], ["O", 0.8875, 0.7657, 0.5159]]}, "run_times": ["r²SCAN and HSE06 on the channel's crystal in our DFT code (4 atoms): 11 s on 16 vCPUs (Intel Xeon).", "melt, quench and vibrations of the glass with PET-MAD, 6 runs (124 atoms): 2,705 to 3,780 s each on 4 vCPUs (AMD EPYC).", "r²SCAN relaxation of the glass in our DFT code, 6 runs (124 atoms): 162 to 2,187 s each on 16 vCPUs (AMD EPYC, Intel Xeon).", "levels of the glass in our DFT code, once with HSE06 and twice with dielectric-dependent PBE0, 6 runs (124 atoms): 413 to 1,172 s each on 16 vCPUs (AMD EPYC, Intel Xeon).", "melt and quench of the insulator on the channel with PET-MAD, 10 runs (310 atoms): 1,647 to 2,673 s each on 16 vCPUs (AMD EPYC).", "r²SCAN relaxation of the stack in our DFT code, 10 runs (400 atoms): 350 to 1,245 s each on 16 vCPUs (AMD EPYC, Intel Xeon)."]}